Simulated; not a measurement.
{"formula": "Ta2NiB2", "space_group": "P4/mbm", "property": "plasma frequency and Fermi velocity", "method": {"name": "r²SCAN", "program": "The DFT code and BoltzTraP2 26.3.1", "known_error": "In our tests on 28 metals, its plasma frequencies missed the measured ones by 13% in the median and were mostly too high, most of all in the magnets Fe and FeSn, at 1.7 and 2.6 times the measured."}, "notes": ["BoltzTraP2 interpolated the bands from 190 irreducible k-points. The sums over the Fermi surface are at 300 K, without spin–orbit coupling. The plasma frequency is Drude's, unscreened. All electrons are taken to have one mean free path λ, which isn't calculated. Correlations that make electrons heavier are left out."], "structure": {"cell": {"a": 5.79, "c": 3.314}, "sites": [["Ta", "4g", 0.181, 0.681, 0], ["Ni", "2b", 0, 0, 0.5], ["B", "4h", 0.3909, 0.8909, 0.5]], "relaxed_in": "r²SCAN", "starting_structure": "a calculated one from the Alexandria database"}, "values": {"plasma_frequency_eV": 3.57, "rms_fermi_velocity_1e5_m_per_s": 3.42, "resistivity_times_mean_free_path_1e-16_ohm_m2": 14.7, "lowest_plasma_frequency_eV": 3.49, "highest_plasma_frequency_eV": 3.61, "resistivity_times_mean_free_path_along_best_axis_1e-16_ohm_m2": 14.2, "resistivity_times_mean_free_path_along_worst_axis_1e-16_ohm_m2": 15.7}, "ground_state": {"method": "r²SCAN", "program": "dft", "energy_above_hull_meV_per_atom": 76, "magnetic_order": "none"}, "notes_on_the_results": {"notes": ["The plasma frequency is 3.61 eV in the ab plane and 3.49 along c, with a root mean square of 3.57. On their own k-mesh, these sums have 0.46 states per eV and atom at the Fermi level.", "The resistivity times λ is 14.2 × 10⁻¹⁶ Ω m² in the ab plane and 15.7 along c, with a harmonic mean of 14.7.", "The remaining notes are on the crystal's structure and ground state.", "Another structure of this formula, one from Alexandria in space group Immm, lies 46 meV per atom below the crystal."]}, "run_times": {"this_property": ["r²SCAN single point with band energies (10 atoms, 384 k-points, bands at 80 k-points): 9 s on 4 vCPUs (AMD EPYC).", "r²SCAN single point with band energies, 2 runs (10 atoms, 384 k-points): 6 s (bands at 190 k-points) and 15 s (bands at 320 k-points) on 16 vCPUs (Intel Xeon).", "BoltzTraP2, band interpolation and Boltzmann transport, 2 runs (10 atoms, 6 bands): 4 s (80 irreducible k-points) and 5 s (190 irreducible k-points) on 4 vCPUs (AMD EPYC).", "Together these used 6.8 vCPU-minutes."]}}